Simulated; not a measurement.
{"formula": "Rb3NaPa2Te6", "space_group": "C2/m", "property": "magnetic ground state among collinear orders", "method": {"name": "r²SCAN+rVV10", "program": "dft", "known_error": "On compounds of Ce, Yb and the actinides in our tests, it told rightly whether a magnet has a net moment or is an antiferromagnet in 29 of 41, and gave moments to 30 of 43 that have no magnetic order. Its competing phases and elements may have used any of our builds. Put on one zero, their energies agreed within 0.13 meV per atom in nine of ten, but about one magnetic run in fifty ended in another state."}, "notes": ["The moments are spins alone, and a site's is that within a sphere whose radius is about 0.4 of its atom's shortest bond.", "The values with spin–orbit coupling rest on a further run, with no atom moved and the spins started along c. All the others leave it out.", "Few compounds of Pa have been made, so a missing competing phase is likelier than usual.", "A partly filled 5f shell has several states in r²SCAN, and a calculation can end in one that is up to 0.1 eV per atom above the lowest, with another gap and another ranking of the magnetic orders.", "The moments on protactinium are the spins alone, without the orbital moment, which opposes the spin and is usually as large or larger. The real moments on protactinium, and their order, may be quite different, or they may vanish.", "The fillings of the 5f orbitals in these states weren't compared, so some of the difference between them may not be a coupling of the spins.", "With moments on an open 5f shell, the gap in r²SCAN+rVV10 was typically one to two thirds of HSE06's in our tests, both without spin–orbit coupling, which may narrow them.", "With spin–orbit coupling a gap in r²SCAN+rVV10 is usually too narrow, so it needn't be nearer the real one than the gap without."], "caution": "Some of these results are doubtful; see the notes after them.", "structure": {"cell": {"a": 7.978, "b": 13.813, "c": 8.782, "beta": 107.51}, "sites": [["Rb", "2a", 0, 0, 0], ["Rb", "4g", 0, 0.3415, 0], ["Na", "2d", 0, 0.5, 0.5], ["Pa", "4h", 0, 0.1676, 0.5], ["Te", "4i", 0.2173, 0, 0.7013], ["Te", "8j", 0.2445, 0.3243, 0.706]], "relaxed_in": "r²SCAN+rVV10", "starting_structure": "a calculated one from the Alexandria database"}, "values": {"magnetic_order": "antiferromagnetic", "kind_of_order_is_decided_in_this_method": true, "net_moment_μB_per_formula_unit": 0.0, "site_moments_μB": {"Pa": [1.07, -1.07]}, "with_spin_orbit": {"sizes_of_spin_moments_μB": {"Pa": 0.98}}, "without_it_on_the_same_k_points": {"sizes_of_spin_moments_μB": {"Pa": 1.07}}, "list_of_orders": [{"order": "spins opposed in all of the Pa–Pa pairs at 4.50 Å, all at 4.67 Å and none at 8.82 Å", "energy_meV_per_magnetic_atom": -145}, {"order": "the ground state's order (spins opposed in all of the Pa–Pa pairs at 4.50 Å, all at 4.67 Å and all at 8.82 Å)", "energy_meV_per_magnetic_atom": -145}, {"order": "spins opposed in half of the Pa–Pa pairs at 4.50 Å, all at 4.67 Å and half at 8.82 Å", "energy_meV_per_magnetic_atom": -143}, {"order": "spins opposed in all of the Pa–Pa pairs at 4.50 Å, none at 4.67 Å and none at 8.82 Å", "energy_meV_per_magnetic_atom": -143}, {"order": "parallel spins", "energy_meV_per_magnetic_atom": 0}]}, "ground_state": {"method": "r²SCAN+rVV10", "program": "dft", "energy_above_hull_meV_per_atom": 0}, "notes_on_the_results": {"notes": ["By their coarse meshes of k-points, the list's energies can be several meV off.", "Spins are opposed in all of the Pa–Pa pairs at 4.59 Å and in all at 4.63 Å. The spins form alternating (010) layers, 2.3 to 4.6 Å apart.", "This is the lowest state found from 11 collinear starts. The list's distances and energies, per Pa, are from rougher runs with fewer k-points, on the structure relaxed from parallel spins. With the two compared states relaxed and with the full k-points, this state lies 159 meV per Pa below parallel spins. The list leaves out further states, from −143 up."]}}